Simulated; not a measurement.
{"formula": "Ga2O3", "space_group": "C2/m", "property": "point defect", "of": {"defect": "interstitial Cu"}, "method": {"name": "HSE06 supercell at one k-point, with the atoms relaxed from where r²SCAN left them after a search in PBEsol, and corrected for its size, with r²SCAN's changes of energy in a larger supercell of 160 atoms", "program": "VASP 6.6.1, with our DFT code for the band gap and the permittivities, and pydefect 0.10.1 for the correction", "known_error": "Twelve levels of V to Ni in five semiconductors, none an oxide or halide, lay 0.2 eV too near the valence band on average and up to 0.75; those tests had no larger supercell and no relaxation in the hybrid. This method failed a later check on impurities of many sorts, though it would have passed without the cases in Ge. It missed 11 of 52 measured levels, and we allowed at most a fifth. With each missed one put at a band edge, it was off by 17% of the gap on average, and a guess of mid-gap by 24%. That leaves out 54 more, which it hadn't settled or hadn't been run for. Of the 33 in hosts other than Ge it missed 2, and was off by 9%, against that guess's 24%."}, "notes": ["Charges from +3 to −1 were calculated, in a supercell of 80 atoms whose images lie 9.5 Å apart. There, at one mean-value k-point, away from Γ, VASP relaxed 37 defect structures with PBEsol, and then, with r²SCAN, the best at each charge that the defect held. A relaxation stops, often at its first step in the second functional, once it is predicted to gain under 4 meV more in the first or 8 meV in the second, and that gain is counted. One that runs out of steps may have up to 50 meV left. The size correction (after Kumagai and Oba) uses a static permittivity of 10.0 to 12.4 by axis.", "Where Cu has a partly filled d or f shell, its levels are less sure, since its starting structures and spins come from semilocal functionals, and a hybrid too can misplace such a shell.", "Each charge's spin was chosen at a k-point that splits degenerate levels, and in PBEsol unless another came close there, so a higher one may be the true one. Only its likeliest places were calculated, so a lower one may have been missed. Only the nearest neighbours are listed, so longer bonds may be left out.", "The remaining notes are on the crystal's structure and ground state.", "The gap in r²SCAN is typically 20 to 30% too narrow, by our tests."], "caution": "Some of these results are doubtful; see the notes after them.", "structure": {"cell": {"a": 12.255, "b": 3.039, "c": 5.808, "beta": 103.81}, "sites": [["Ga", "4i", 0.0905, 0, 0.2948], ["Ga", "4i", 0.3413, 0, 0.1855], ["O", "4i", 0.1642, 0, 0.6092], ["O", "4i", 0.1733, 0, 0.0635], ["O", "4i", 0.4963, 0, 0.7562]], "relaxed_in": "r²SCAN", "starting_structure": "a measured one from the Crystallography Open Database"}, "values": {"host_band_gap_eV": 4.21, "stable_charges": [2, 1, 0], "transition_levels": [{"charges": "+2/+1", "above_valence_band_eV": 1.33, "below_conduction_band_eV": 2.88}, {"charges": "+1/0", "above_valence_band_eV": 4.18, "below_conduction_band_eV": 0.03, "kind": "shallow donor"}], "capture_of_a_carrier": {"charge_before": 2, "captures": "electron", "zero_phonon_line_eV": 2.88, "relaxation_energy_eV": 1.24, "mean_phonon_energy_meV": 60, "huang_rhys_factor": 20.7, "classical_barrier_to_nonradiative_capture_eV": 0.54, "emission_peak_if_radiative_eV": 1.64, "emission_width_at_300_K_eV": 0.71}}, "ground_state": {"method": "r²SCAN", "program": "our DFT code", "energy_above_hull_meV_per_atom": 0, "magnetic_order": "none"}, "notes_on_the_results": {"notes": ["VASP then relaxed the perfect cell and four of the defect's structures in HSE06, on the same lattice. The perfect cell's atoms moved by up to 0.01 Å, which gained 0.03 eV, and the defect's structures were given the same moves beforehand. The valence-band top is the perfect cell's highest level, moved by r²SCAN's step from its k-point to the true top. The gap of 4.21 eV is HSE06's by our DFT code on r²SCAN's structure, plus the 0.03 eV by which relaxing widened it at the cell's k-point.", "With r²SCAN, VASP also relaxed the states that are stable or nearly so in a larger supercell, of 160 atoms whose images lie 12.2 Å apart, and corrected them likewise. That changed their energies by 0.00 eV at +3, +0.05 eV at +2 and +0.01 eV at +1. HSE06 wasn't run in that cell, and its energies at those charges are given the same changes.", "As the Fermi level rises through the gap, the defect's charge goes from +2 to +1, then 0. (+2/+1) lies 1.33 eV above the valence-band top and 2.88 eV below the conduction-band bottom. (+1/0) is shallow: no deeper state of its electron was found, and a hydrogen-like model with a calculated band mass of 0.26 free-electron masses binds it by roughly 0.03 eV. No negative state was found to be stable in the gap.", "Counting from the valence-band top, the study from r²SCAN's energies, in HSE06's gap of 4.18 eV on r²SCAN's structure, has (+3/+2) at 0.28 eV; (+2/+1) at 1.28 eV; (+1/0) shallow, about 0.03 eV from the conduction-band bottom by a hydrogen-like model.", "At a charge of +1, it has 2 O at 1.80 Å. At a charge of +2, with one unpaired electron and 71% of the atoms' spin on one Cu, it has 3 O at 1.79 to 2.04 Å.", "In HSE06 some of the charge is in a band at a charge of 0, so that state is left out.", "The defect's own relaxation in HSE06 gained 0.05 eV at +3, 0.04 eV at +2 and 0.02 eV at +1.", "At a charge of +2 the defect can capture an electron from the conduction-band bottom, which frees 2.88 eV. The atoms then move, by 4.5 amu^½ Å in mass-weighted distance, and give 1.24 eV to phonons, so the emission peaks at 1.64 eV. Of that relaxation, 0.36 eV is the correction for the cell's size, mostly for the ions' polarisation beyond it. The motion and its forces are only those within the cell. By the forces that set off that motion, the phonons' mean energy is 60 meV, and so the Huang–Rhys factor is 21. That makes the band 0.64 eV wide at half its height in the cold, and 0.71 eV at 300 K. The two states' parabolas cross 0.54 eV up, which is the classical barrier to capture without light. Any error in HSE06's gap passes into these energies. Stiff modes rule the phonons' mean energy, so the Huang–Rhys factor is a lower bound. This isn't the light of a transition within Cu's own d or f shells, which wasn't calculated. In our one test, HSE06 put the emission of C in GaN 0.6 eV too low.", "These further numbers aren't settled. A state at a charge of 0 isn't counted, since some of the charge is in a band. If it is counted, then by HSE06's own states, at +3, +2, +1 and 0, (+1/0) lies 0.52 eV inside the conduction band. The energy of so spread an electron depends on the cell. At its one k-point, the perfect crystal's lowest empty level lies 0.88 eV above the conduction-band bottom, and the electron gains up to 0.16 eV by exchange with itself.", "A shallow level's depth isn't the hybrid's own, since the model takes its mass and permittivity from the study in r²SCAN. HSE06 often makes so wide a gap too narrow, by a few tenths of an eV or, in the widest, by over 2 eV, so levels may lie further from one edge or both than is given, and one just inside the true gap may be missed.", "The functionals r²SCAN and HSE06 agree that this defect can turn positive (a donor level), but not on its charges: in r²SCAN it is stable at a charge of +3, +2, +1 and 0; in HSE06 at +2, +1 and 0. A level counts here however deep it is, and needn't dope the crystal. Of the levels that can be compared, (+2/+1) differs most: r²SCAN and HSE06 put it 31% and 32% of the way up their gaps, and differ by 1% of the gap. These results aren't independent: the hybrid starts from r²SCAN's structures and spins and tries no other charge, and r²SCAN takes HSE06's band edges. The defect wasn't calculated in DD-RSH-CAM.", "Across a series of dopants between the atoms in this crystal, r²SCAN, HSE06 and DD-RSH-CAM mostly agree on the trend of the levels that all three give as values. Among 9 dopants, 30 pairs of those levels have the same charges and lie at least 5% of the gap apart in some functional, and all three put 28 of these pairs in the same order. That leaves out any level that one of them doesn't settle, on which they may agree less. On whether a dopant can turn positive, negative, both or neither anywhere in the gap, they agree for 9 of the 9 whose stable charges all three give."]}, "run_times": {"this_property": ["Our DFT code, r²SCAN single point (10 atoms, 96 k-points): 14 s on 4 vCPUs (Intel Xeon).", "Our DFT code, HSE06 single point with band energies (10 atoms, 72 k-points, bands at 5 k-points): 32 s on 16 vCPUs (Intel Xeon).", "Our DFT code, r²SCAN single point with band energies (10 atoms, 200 k-points, bands at 4 k-points): 5 s on 4 vCPUs (Intel Xeon).", "Our DFT code, r²SCAN DFPT Γ-point phonons, permittivity and Born charges with their ground state (10 atoms, 96 k-points, further k-points of its own for the field's response): 20 s on 16 vCPUs (Intel Xeon).", "pydefect, finite-size charge corrections, 46 runs: 2 to 3 s each on 4 vCPUs (AMD EPYC), summing to 98 s.", "Its runs, timed or not, include those on the perfect crystal, and the semilocal search for the defect's structures."]}}